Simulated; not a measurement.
{"fragment": "CH3NH2", "formula": "CH5N", "face": "NiSi(111)", "about": "Part of a network of reactions for the thermal atomic layer deposition of NiSi on itself. The slab was cut from the crystal at rev-vdW-DF2's lattice (a = 5.156, b = 3.364, c = 5.600 Å), and is 8.2 Å thick, with its lowest 57% of atoms held and Ni and Si outermost. In rev-vdW-DF2 it had the lowest surface energy, by only 1 to 3%, of 39 endings of 9 low-index faces that aren't polar, each in its smallest cell, at chemical potentials midway between those of the film's equilibria with its two neighbouring solids. In rev-vdW-DF2's tests of this slab with Cl, CO and an adatom, a finer k-mesh than the energies' moved an energy of adsorption by up to 0.01 eV (0.8%), a wider cell (where the site was the same) by 0.009 eV (0.7%), and more held layers by 0.03 eV (2.3%), where the percentages are of those energies' mean size.", "method": "Plane-wave PAW DFT. rev-vdW-DF2 made the structures and vibrations, from starts that learned potentials proposed, and r²SCAN+rVV10, optB88-vdW and RPBE are single points on those structures. optB88-vdW is close kin to rev-vdW-DF2, so their agreement shows little, and RPBE has no dispersion, so it binds large fragments too weakly. A star marks what is adsorbed. Each fragment is alone in its cell on a clean face, where a film that grows is crowded and rough. Energies are electronic, with no zero-point energy unless they say so. The slab is Ni42Si48, with its lowest 51 atoms held, in a cell of 1.16 nm² by 25 Å, with a dipole correction. Its k-mesh is 2×2 shifted for structures and 3×3 shifted for energies, which are extrapolated from a Gaussian smearing of 0.2 eV. Each energy had a search for lower electronic states. rev-vdW-DF2's also tested for a magnet, and the other methods have spin only where it found one. Free molecules and solids were relaxed in rev-vdW-DF2 too, in cells and meshes of their own, and each method has one cutoff for them and the slab. Atoms count as bonded within 1.22 times the sum of their covalent radii plus 0.1 Å, and hollows of different stacking aren't told apart. Wavenumbers are with the slab held still, so by the reduced mass the stretch of a bond to one of its atoms is too low, by up to about half where that atom is much the lighter.", "search": "The learned potential PET-MAD relaxed 40 starts, which were made by docking it at random sites. It then tried 16 changes to the lowest. Another learned potential relaxed 96 more starts. DFT relaxed 3 of the proposed structures.", "known_errors": ["Against 9 binding energies of H, O and small molecules on Ru, Rh and Ir, derived from measurements, the mean absolute error was 0.33 eV (29% of the mean size) in rev-vdW-DF2, 0.49 (43%) in r²SCAN+rVV10, 0.33 (29%) in optB88-vdW and 0.29 (25%) in RPBE. In rev-vdW-DF2, all of them were too strong. RPBE's error is mostly that of NH₃ and two alkanes, which it binds too weakly or not at all. In rev-vdW-DF2, 7 differences between them of over 0.2 eV (0.61 on average) were 25% off, and 100% had the right sign. So rev-vdW-DF2 missed our pass mark (0.2 eV and 25%, with differences under 50% off and 85% right in sign). Trends between faces are barely tested. No measured case had a halogen, a precursor or a large ligand, or was on Mo or a compound.", "A random 75 early fragments were searched again, about three times as hard and from another seed. In rev-vdW-DF2 that found a state over 0.1 eV lower (3% of a mean formation energy) in 6 of them, by at most 0.8 eV. The larger ones among them had had about 50 to 65 starts on PET-MAD, where later ones have 112."], "adsorption_energy_eV": {"reaction": "CH3NH2(g) → CH3NH2*", "rev-vdW-DF2": -1.47, "r²SCAN+rVV10": -1.7, "optB88-vdW": -1.45, "RPBE": -0.86, "range": "0.84 eV, 61% of their mean size (0.25 eV without RPBE)", "signs": "agree"}, "formation_energy_eV": {"reaction": "CH4(g) + NH3(g) → CH3NH2* + H2(g)", "rev-vdW-DF2": -0.43, "r²SCAN+rVV10": -0.55, "optB88-vdW": -0.42, "RPBE": 0.3, "range": "0.85 eV, 200% of their mean size (0.13 eV without RPBE)", "signs": "differ, but only by RPBE's"}, "desorption": {"about": "Whole, by detailed balance with an ideal gas, assuming that every collision sticks with no barrier, on 15 sites a nm². It may react sooner. The adsorbate's atoms vibrate harmonically on a rigid slab, with imaginary modes and those under 50 cm⁻¹ raised to that, which understates the entropy of what is loosely bound.", "°C": [200, 300, 400], "rev-vdW-DF2_zero_point_change_on_adsorbing_eV": 0.09, "free_energy_of_adsorption_at_10_Pa_eV": {"rev-vdW-DF2": [-0.19, 0.05, 0.3], "r²SCAN+rVV10": [-0.42, -0.17, 0.07], "optB88-vdW": [-0.17, 0.07, 0.32], "RPBE": [0.42, 0.66, 0.91]}, "log10_rate_constant_per_s": {"rev-vdW-DF2": [2.1, 4.6, 6.3], "r²SCAN+rVV10": [-0.3, 2.6, 4.6], "optB88-vdW": [2.3, 4.8, 6.5], "RPBE": [8.6, 10.0, 10.9], "range": [8.9, 7.4, 6.3], "range_without_RPBE": [2.6, 2.2, 1.9]}}, "in_rev-vdW-DF2": {"bonded": "N to 1 Si", "bonds_to_the_slab_Å": {"N5–Si(s)": [1.96]}, "own_bonds_Å": {"C1–H2": 1.1, "C1–H3": 1.1, "C1–H4": 1.1, "C1–N5": 1.49, "N5–H6": 1.03, "N5–H7": 1.03}, "bader_charge_e": -0.01, "bader_charges_e": {"C1": 0.28, "H2": 0.05, "H3": 0.03, "H4": 0.05, "N5": -1.21, "H6": 0.39, "H7": 0.4}, "work_function_eV": {"clean": 4.92, "with_it": 3.87}, "largest_move_of_a_slab_atom_Å": 0.1, "wavenumbers_cm-1": "53 82 108 218 224 386 670 975 993 1035 1223 1280 1400 1446 1448 1539 2962 3044 3049 3243 3310", "poses_and_their_eV_above_it_on_the_structures_mesh": [["N to 1 Si", 0.0], ["N to 1 Si", 0.04]], "structure_Å": "C1 0.00 0.00 2.78; H2 0.57 -0.94 2.73; H3 -0.45 0.11 3.78; H4 0.67 0.84 2.57; N5 -1.06 -0.03 1.74; H6 -1.72 -0.81 1.91; H7 -1.62 0.84 1.75; Si(s) -0.43 -0.23 -0.10"}, "run_times": ["a search for a fragment's poses with the learned potential PET-MAD (97 atoms): 303 s on 16 vCPUs (AMD EPYC).", "relaxations with a learned potential, and not DFT (97 atoms): 18 s on one shared H100.", "rev-vdW-DF2 relaxation of a slab, 4 runs (90 to 97 atoms): 40 to 321 s each on 16 vCPUs (AMD EPYC).", "rev-vdW-DF2 single point on a slab, with a search for lower electronic states, 3 runs (90 to 97 atoms): 27 to 396 s each on 16 vCPUs (AMD EPYC).", "r²SCAN+rVV10 single point on a slab, with a search for lower electronic states, 2 runs (90 to 97 atoms): 126 to 245 s each on 16 vCPUs (AMD EPYC, Intel Xeon).", "optB88-vdW single point on a slab, with a search for lower electronic states, 2 runs (90 to 97 atoms): 44 to 78 s each on 16 vCPUs (AMD EPYC).", "RPBE single point on a slab, with a search for lower electronic states, 2 runs (90 to 97 atoms): 29 to 81 s each on 16 vCPUs (AMD EPYC).", "rev-vdW-DF2 force constants of an adsorbate by finite differences in the DFT code, 2 runs (97 atoms): 416 to 560 s each on 16 vCPUs (AMD EPYC)."]}